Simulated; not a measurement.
{"formula": "ScAuGa2", "space_group": "P4/mmm", "property": "orbital make-up of the electronic states", "method": {"name": "r²SCAN, with Löwdin's projections of the states", "program": "our DFT code", "known_error": "In our tests on 61 crystals, our DFT code and VASP agreed within 0.05 eV on a centre and 1 point on a share nine times in ten, but another choice of orbitals often changes a share by 10 to 60% of itself, and typically moves a centre by 0.1 eV, or by 0.3 for an early metal's d and 0.7 for a metal's p."}, "notes": ["Our DFT code projects the states on free atoms' orbitals, made orthogonal by Löwdin's method, and our own script averages over energy, so counts and shares are approximate.", "A shell's centre is the mean energy of the middle 80% of its filled states, over all its element's atoms, and its marks are the means around their 10% and 90% points. Its count includes its share of the bonds, so a formally empty shell has one too.", "Energies are from the Fermi level, and states are counted down to −12 eV, or −17 for Sc 3d, Ga 4s and Ga 4p. A shell may have gaps between its marks, so its centre is a mean and needn't be a level. Weight in a distant band can pull a mark far out, and the centre too.", "Densities of states are of both spins, and are converged to about 5%, except beside narrow peaks and in dips. Those at the Fermi level are averaged over about 0.1 eV, so beside a steep edge they take in its tail.", "The rest of the states lies in shells that aren't named, such as most elements' outer s, or in no orbital, as between the atoms. Most metals' empty p shells aren't projected on, so their neighbours' counts and shares take in part of that weight.", "The d shell of Sc is wide enough to take in part of the neighbours' states, so its weight in the filled states and at the Fermi level can be too high.", "These states are calculated without spin–orbit coupling, which would split Au 5d."], "structure": {"cell": {"a": 4.119, "c": 4.085}, "sites": [["Sc", "1a", 0, 0, 0], ["Au", "1c", 0.5, 0.5, 0], ["Ga", "2e", 0, 0.5, 0.5]], "relaxed_in": "r²SCAN", "starting_structure": "a calculated one from the Alexandria database"}, "values": {"filled_shells": {"Sc 3d": {"electrons_per_atom": 2.0, "centre_eV": -2.13, "lower_mark_eV": -6.4, "upper_mark_eV": -0.3}, "Au 5d": {"electrons_per_atom": 9.5, "centre_eV": -5.13, "lower_mark_eV": -6.2, "upper_mark_eV": -3.5}, "Ga 4s": {"electrons_per_atom": 1.2, "centre_eV": -6.27, "lower_mark_eV": -9.4, "upper_mark_eV": -1.8}, "Ga 4p": {"electrons_per_atom": 2.2, "centre_eV": -3.51, "lower_mark_eV": -7.9, "upper_mark_eV": -0.6}}, "states_at_the_fermi_level_per_eV_per_atom": 0.37, "mean_states_per_eV_per_atom_in_ranges_from_the_fermi_level": {"−1.5 to 0 eV": 0.48, "−0.3 to 0 eV": 0.41, "0 to 0.3 eV": 0.38, "0 to 1.5 eV": 0.38}, "shares_at_the_fermi_level_percent": {"Sc 3d": 45, "Ga 4p": 32, "Au 5d": 9, "Ga 4s": 6, "the rest": 8}, "states_at_the_fermi_level_per_eV_per_atom_of_its_element": {"Sc 3d": 0.66, "Au 5d": 0.13, "Ga 4s": 0.043, "Ga 4p": 0.24}}, "ground_state": {"method": "r²SCAN", "program": "our DFT code", "energy_above_hull_meV_per_atom": 52, "magnetic_order": "none"}, "notes_on_the_results": {"notes": ["Within 1.5 eV of the Fermi level the density of states, per eV and atom and averaged over about 0.1 eV, is highest (0.56) at −0.80 eV. Within 1.5 eV of the Fermi level it is lowest (0.31) at the upper end of that range.", "The remaining notes are on the crystal's structure and ground state.", "Another structure of this formula, one from Alexandria in space group Cmcm, lies 48 meV per atom below the crystal."]}, "run_times": {"this_property": ["Our DFT code, r²SCAN single point with density of states (4 atoms, 9×9×9 k-mesh, 16×16×16 k-mesh for the density of states): 19 s on 4 vCPUs (AMD EPYC)."]}}